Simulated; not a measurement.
{"formula": "Mn3O2(BO3)", "space_group": "P2/m", "property": "refractive index and optical absorption", "method": {"name": "r²SCAN+U by independent particles, moved to HSE06's gap, without excitons, local fields, phonons or spin–orbit coupling", "program": "dft", "known_error": "Our tests don't cover a spectrum that fails its checks."}, "notes": ["HSE06 can hold up moments and open a false gap in a compound that is really a metal, as many with one d electron or a mixed valence are.", "The remaining notes are on the crystal's structure and ground state.", "In our tests on oxides of divalent Mn or Ni, the gap in r²SCAN with a U was mostly too narrow, by up to 1.8 eV.", "r²SCAN+U can choose the wrong magnetic order, or give one to a crystal that really has none."], "caution": "Some of these results are doubtful; see the notes after them.", "structure": {"cell": {"a": 5.571, "b": 3.028, "c": 11.077, "beta": 96.07}, "sites": [["Mn", "1a", 0, 0, 0], ["Mn", "1c", 0, 0, 0.5], ["Mn", "1d", 0.5, 0, 0], ["Mn", "1h", 0.5, 0.5, 0.5], ["Mn", "2n", 0.2118, 0.5, 0.769], ["B", "2m", 0.2946, 0, 0.259], ["O", "2m", 0.0668, 0, 0.1935], ["O", "2m", 0.3125, 0, 0.3835], ["O", "2m", 0.4991, 0, 0.8006], ["O", "2n", 0.1699, 0.5, 0.5842], ["O", "2n", 0.2589, 0.5, 0.9744]], "relaxed_in": "r²SCAN+U (U = 1.7 eV on Mn)", "starting_structure": "a guess, made by putting other elements into another crystal's structure, and relaxing or resizing it with learned potentials"}, "values": {"refractive_index_at_589_nm": null, "onset_of_direct_absorption_at_1_per_μm_eV": null}, "ground_state": {"method": "r²SCAN+U", "program": "dft", "energy_above_hull_meV_per_atom": 1, "magnetic_order": "antiferromagnetic"}, "notes_on_the_results": {"notes": ["The unshifted direct gap is under 0.15 eV. The dipoles grow as one over that gap, and a shift doesn't shrink them, so the absorption near the edge can be far too high. So none of the figures in these notes is given as a value.", "Optical spectrum by independent particles, in the DFT code with r²SCAN+U, without excitons, local fields, phonons or spin–orbit coupling. Every transition is moved up by 0.89 eV, which makes the least direct gap 1.02 eV, as in HSE06. The band gap in HSE06 is 0.99 eV, and without phonons nothing is absorbed between the two.", "The transition across r²SCAN+U's least direct gap is weak: its Kane energy 2|p|²/m is 0.04 eV, as a mean over polarisations. The first one at that point whose mean Kane energy is 1 eV or more lies 0.52 eV higher.", "Averaged over polarisations, absorption reaches 1 per μm (10⁴ cm⁻¹) at 1.02 eV, which is 0.03 eV above the band gap of 0.99 eV, and 10 per μm at 1.37 eV. At 589 nm (2.10 eV) it is 25 per μm.", "Some polarisation reaches 1 per μm at 1.02 eV, and at 1.22 eV all of them do, a spread of 0.20 eV. The first polarisation lies nearly perpendicular to the bc plane and the last nearly perpendicular to the ab plane, 82° apart.", "Up to 8 eV, the mean ε₂, smoothed by 0.1 eV, has peaks of 12 at 1.6 eV and 1.8 at 4.5 eV.", "With the ions held, the mean permittivity is 7.38 in the static limit, for a long-wave index of 2.72 and a birefringence of 0.917. At 589 nm the mean refractive index is 1.78 (1.62 at 6° from a, 2.03 along b and 2.07 nearly perpendicular to the ab plane), with a birefringence of 0.445. That photon's energy lies above the direct gap, so the index there is the real part of a complex one, and can change fast with the wavelength. The mean index doesn't rise from 656 nm to 486, where it is 1.70 and 1.23, so it has no Abbe number.", "Sunlight (AM1.5G) offers 49.0 mA/cm² above the band gap of 0.99 eV, of which a film 500 nm thick on a mirror, with no reflection at its front, absorbs 46.6. With only the radiative loss of a perfect absorber with that gap, the film's efficiency would be 29.9%.", "The shift exceeds the gap that it corrects, so the strength of the absorption near the edge is uncertain. In a magnet one shift for all transitions is crude, and those within an ion's own shell, which colour many such crystals, are missing. Its magnetic order, with its orbitals, has less symmetry than the given structure, and so adds to any difference between polarisations. Domains, or warmth, would average that part out.", "The remaining notes are on the crystal's structure and ground state.", "In its magnetic order, a distortion shifts atoms by up to 0.06 Å, which is averaged out in the structure that is given."]}, "run_times": {"this_property": ["HSE06 single point with band energies, 2 runs (36 atoms, 24 k-points, bands at 5 k-points, spin-polarised): 1.7 min each on 16 vCPUs (AMD EPYC).", "PBEsol+U single point, 2 runs (36 atoms, 8 k-points, spin-polarised): 11 to 13 s each on 4 vCPUs (AMD EPYC).", "PBEsol+U search for the lowest filling of the orbitals (36 atoms, 8 k-points, spin-polarised, light settings): 21 s on 4 vCPUs (AMD EPYC).", "r²SCAN+U single point with independent-particle optics (36 atoms, 108 k-points, 305 bands, k·p interpolation between the k-points, spin-polarised): 4.1 min on 16 vCPUs (AMD EPYC).", "r²SCAN+U single point with independent-particle optics (36 atoms, 108 k-points, 1 k-point for the optics, 101 empty bands, spin-polarised): 2.9 min on 16 vCPUs (AMD EPYC).", "Together these used 2.8 vCPU-hours."]}}